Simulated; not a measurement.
{"formula": "C15H12N4O2", "space_group": "P-1", "property": "spin–orbit splittings at the band edges", "method": {"name": "r²SCAN with spin–orbit coupling", "program": "dft", "known_error": "In our tests on 11 semiconductors with no atom heavier than tellurium, r²SCAN's split-off energies were typically 5% under the measured ones (in Carrier and Wei, arXiv:cond-mat/0403409), while its gaps are usually too narrow, and its spin splittings have had only one test against measurement (Sakano et al., arXiv:1205.3005)."}, "notes": ["The bands, and so the gap, were made self-consistent with spin–orbit coupling, with no atom moved.", "The crystal has an inversion, which with time reversal keeps every level twofold, so no band's spins are split.", "Coordinates of k are in the reciprocal axes of the conventional cell.", "The remaining notes are on the crystal's structure and ground state.", "In a crystal of molecules, the gap in r²SCAN+rVV10 was typically 35 to 45% narrower than by G₀W₀ in our tests."], "values": {"r²SCAN_gap_without_the_coupling_eV": 2.19, "r²SCAN_gap_with_the_coupling_eV": 2.19, "valence_top_at": "near k = (0.5, 0.33, 0)", "conduction_bottom_at": "zone-boundary point k = (0.5, 0.5, 0.5)", "valence_spin_splitting_meV": 0, "valence_spin_splitting_coefficient_α_eV_Å": 0, "conduction_spin_splitting_meV": 0, "conduction_spin_splitting_coefficient_α_eV_Å": 0}, "structure": {"cell": {"a": 6.923, "b": 9.415, "c": 9.834, "alpha": 82.93, "beta": 71.44, "gamma": 86.71}, "sites": [["C", "2i", 0.0146, 0.0277, 0.2856], ["C", "2i", 0.0308, 0.1262, 0.6962], ["C", "2i", 0.0188, 0.7774, 0.1978], ["C", "2i", 0.0597, 0.3567, 0.7327], ["C", "2i", 0.0618, 0.4931, 0.7744], ["C", "2i", 0.1556, 0.6023, 0.672], ["C", "2i", 0.2458, 0.4364, 0.4892], ["C", "2i", 0.2474, 0.5751, 0.5289], ["C", "2i", 0.356, 0.6611, 0.3991], ["C", "2i", 0.3812, 0.3115, 0.2614], ["C", "2i", 0.4085, 0.805, 0.3674], ["C", "2i", 0.4142, 0.5698, 0.2886], ["C", "2i", 0.4285, 0.2369, 0.8821], ["C", "2i", 0.4772, 0.3811, 0.8529], ["C", "2i", 0.4844, 0.145, 0.7736], ["H", "2i", 0.0079, 0.4907, 0.1137], ["H", "2i", 0.0336, 0.9303, 0.6102], ["H", "2i", 0.0614, 0.9139, 0.787], ["H", "2i", 0.1601, 0.7077, 0.7038], ["H", "2i", 0.1776, 0.0435, 0.2344], ["H", "2i", 0.2778, 0.3206, 0.1966], ["H", "2i", 0.3425, 0.1938, 0.9906], ["H", "2i", 0.3511, 0.2129, 0.3337], ["H", "2i", 0.3666, 0.8765, 0.4513], ["H", "2i", 0.4274, 0.4526, 0.9362], ["H", "2i", 0.4397, 0.0342, 0.8019], ["H", "2i", 0.4614, 0.6886, 0.8097], ["O", "2i", 0.137, 0.7108, 0.9719], ["O", "2i", 0.1944, 0.9273, 0.0048], ["N", "2i", 0.1341, 0.191, 0.5682], ["N", "2i", 0.1217, 0.8072, 0.0517], ["N", "2i", 0.1512, 0.3305, 0.5907], ["N", "2i", 0.3472, 0.4316, 0.3465]], "relaxed_in": "r²SCAN+rVV10", "starting_structure": "a measured one from the Crystallography Open Database"}, "ground_state": {"method": "r²SCAN+rVV10", "program": "dft", "energy_above_hull_meV_per_atom": 304, "magnetic_order": "none"}, "notes_on_the_results": {"notes": ["Without the coupling, neither edge is a threefold level that lies clear of the other bands, so no split-off energy is given.", "The remaining notes are on the crystal's structure and ground state.", "Its volume ends 7% smaller than in the measured structure from which it began. The calculation leaves out thermal and zero-point expansion."]}, "run_times": {"this_property": ["r²SCAN single point, 2 runs (66 atoms): 14 s (18 k-points) and 42 s (80 k-points) on 16 vCPUs (Intel Xeon).", "r²SCAN single point with band energies, 2 runs (66 atoms, 18 k-points): 21 s (bands at 52 k-points) and 56 s (bands at 76 k-points) on 16 vCPUs (Intel Xeon).", "r²SCAN+SOC single point with band energies (66 atoms, 18 k-points, with a search for the band edges over many further k-points): 32 s on 16 vCPUs (Intel Xeon).", "Together these used 44 vCPU-minutes."]}}